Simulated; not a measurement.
{"formula": "La2MgCu4Al3", "space_group": "P-4m2", "property": "orbital make-up of the electronic states", "method": {"name": "r²SCAN, with Löwdin's projections of the states", "program": "our DFT code", "known_error": "In our tests on 61 crystals, our DFT code and VASP agreed within 0.05 eV on a centre and 1 point on a share nine times in ten, but another choice of orbitals often changes a share by 10 to 60% of itself, and typically moves a centre by 0.1 eV, or by 0.3 for an early metal's d and 0.7 for a metal's p."}, "notes": ["Our DFT code projects the states on free atoms' orbitals, made orthogonal by Löwdin's method, and our own script averages over energy, so counts and shares are approximate.", "A shell's centre is the mean energy of the middle 80% of its filled states, over all its element's atoms, and its marks are the means around their 10% and 90% points. Its count includes its share of the bonds, so a formally empty shell has one too.", "Energies are from the Fermi level, and states are counted down to −12 eV, or −17 for La 5d and Al 3p. A shell may have gaps between its marks, so its centre is a mean and needn't be a level. Weight in a distant band can pull a mark far out, and the centre too.", "Densities of states are of both spins, and are converged to about 5%, except beside narrow peaks and in dips. Those at the Fermi level are averaged over about 0.1 eV, so beside a steep edge they take in its tail.", "The rest of the states lies in shells that aren't named, such as most elements' outer s, or in no orbital, as between the atoms. Most metals' empty p shells aren't projected on, so their neighbours' counts and shares take in part of that weight.", "The d shell of La is wide enough to take in part of the neighbours' states, so its weight in the filled states and at the Fermi level can be too high.", "The f shell of La is empty in the free atom, so its count is mixed in from other states, and its weight in the filled states and at the Fermi level depends much on the projection."], "values": {"filled_shells": {"La 5d": {"electrons_per_atom": 2.4, "centre_eV": -2.01, "lower_mark_eV": -5.5, "upper_mark_eV": -0.2}, "La 4f": {"electrons_per_atom": 0.1, "centre_eV": -1.68, "lower_mark_eV": -4.0, "upper_mark_eV": -0.2}, "Cu 3d": {"electrons_per_atom": 9.7, "centre_eV": -3.26, "lower_mark_eV": -3.8, "upper_mark_eV": -2.7}, "Al 3p": {"electrons_per_atom": 2.6, "centre_eV": -2.22, "lower_mark_eV": -5.7, "upper_mark_eV": -0.3}}, "states_at_the_fermi_level_per_eV_per_atom": 0.67, "mean_states_per_eV_per_atom_in_ranges_from_the_fermi_level": {"−1.5 to 0 eV": 0.56, "−0.3 to 0 eV": 0.73, "0 to 0.3 eV": 0.59, "0 to 1.5 eV": 0.41}, "shares_at_the_fermi_level_percent": {"La 5d": 42, "Al 3p": 32, "Cu 3d": 7, "La 4f": 3, "the rest": 17}, "states_at_the_fermi_level_per_eV_per_atom_of_its_element": {"La 5d": 1.4, "La 4f": 0.089, "Cu 3d": 0.12, "Al 3p": 0.71}}, "structure": {"cell": {"a": 4.414, "c": 9.887}, "sites": [["La", "2g", 0, 0.5, 0.2655], ["Mg", "1a", 0, 0, 0], ["Cu", "1c", 0.5, 0.5, 0.5], ["Cu", "1d", 0, 0, 0.5], ["Cu", "2g", 0, 0.5, 0.8678], ["Al", "1b", 0.5, 0.5, 0], ["Al", "2g", 0, 0.5, 0.6218]], "relaxed_in": "r²SCAN", "starting_structure": "a calculated one from the Alexandria database"}, "ground_state": {"method": "r²SCAN", "program": "our DFT code", "energy_above_hull_meV_per_atom": 49, "magnetic_order": "none"}, "notes_on_the_results": {"notes": ["Within 1.5 eV of the Fermi level the density of states, per eV and atom and averaged over about 0.1 eV, is highest (0.85) at −0.30 eV. It stays above half of that from −1.28 to +0.68 eV. Within 1.5 eV of the Fermi level it is lowest (0.23) at +1.35 eV."]}, "run_times": {"this_property": ["Our DFT code, r²SCAN single point with density of states (10 atoms, 256 k-points, 1,575-point k-mesh for the density of states): 30 s on 16 vCPUs (AMD EPYC)."]}}